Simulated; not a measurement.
{"formula": "Na2H2P2O7·6H2O", "space_group": "C2/c", "property": "effective masses", "method": {"name": "r²SCAN+rVV10 without spin–orbit coupling or phonons, as the bare bands' conductivity masses, averaged over each edge's carriers at 300 K", "program": "The DFT code and BoltzTraP2 26.3.1", "known_error": "We have no test on bands as narrow as its holes', whose masses depend strongly on the functional, and whose real carriers often hop as small polarons, while in our tests the electrons' masses of 12 semiconductors were 8% off HSE06's."}, "notes": ["The layers lie in the ab plane.", "A carrier's mass is the harmonic mean over directions.", "The distance to the next band is the least at one k-point, among the states within 0.1 eV of the edge.", "A density-of-states mass gives the effective density of states at 300 K, and can lie under the conductivity mass where a band isn't parabolic.", "Values are capped at 50 mₑ. A heavier mass is only rough, and the interpolation's noise can make it far too light.", "The remaining notes are on the crystal's structure and ground state.", "The gap in r²SCAN+rVV10 is typically 20 to 30% too narrow, by our tests."], "structure": {"cell": {"a": 13.878, "b": 6.814, "c": 13.16, "beta": 117.34}, "sites": [["Na", "8f", 0.2369, 0.3805, 0.2306], ["H", "8f", -0.0029, 0.4873, 0.8861], ["H", "8f", 0.0304, 0.1866, 0.6564], ["H", "8f", 0.0564, 0.3312, 0.98], ["H", "8f", 0.1599, 0.3804, 0.8776], ["H", "8f", 0.1782, 0.2684, 0.5554], ["H", "8f", 0.2126, 0.123, 0.4024], ["H", "8f", 0.217, 0.0718, 0.0674], ["P", "8f", 0.003, 0.1314, 0.1394], ["O", "4e", 0, 0.2258, 0.25], ["O", "8f", 0.0379, 0.3638, 0.8997], ["O", "8f", 0.0622, 0.285, 0.1077], ["O", "8f", 0.074, 0.0586, 0.6848], ["O", "8f", 0.1107, 0.0826, 0.4477], ["O", "8f", 0.2223, 0.3834, 0.862], ["O", "8f", 0.2291, 0.3506, 0.618]], "relaxed_in": "r²SCAN+rVV10", "starting_structure": "a measured one from the Crystallography Open Database"}, "values": {"electron_mass_mₑ": 0.52, "electron_masses_by_direction_mₑ": {"at 12° from the normal to the bc plane": 0.54, "across that direction": 0.52}, "electron_mass_within_layers_mₑ": 0.53, "electron_density_of_states_mass_mₑ": 0.52, "effective_density_of_conduction_states_at_300_K_per_cm3": 9.3e+18, "conduction_bottom_at": "Γ", "distance_to_the_next_conduction_band_eV": 1.01, "hole_mass_mₑ": 15, "hole_masses_by_direction_mₑ": {"at 4° from c": 5.9, "at 4° from the normal to the bc plane": 43, "along b": "over 50"}, "hole_mass_within_layers_mₑ": 36, "hole_density_of_states_mass_mₑ": 12, "effective_density_of_valence_states_at_300_K_per_cm3": 1e+21, "valence_top_at": "Γ", "distance_to_the_next_valence_band_eV": 0.0}, "ground_state": {"method": "r²SCAN+rVV10", "program": "dft", "energy_above_hull_meV_per_atom": 3, "magnetic_order": "none"}, "notes_on_the_results": {"notes": ["Holes, whose edge lies at Γ: 5.92 mₑ at 4° from c, 42.8 at 4° from the normal to the bc plane and 110 along b, with a harmonic mean of 14.9. Within the layers the mass runs from 21.4 mₑ along a to 110 along b, with a harmonic mean of 36.1, or 30.0 with the heavier counted as 50. Their density-of-states mass, with all bands and valleys, is 11.9 mₑ. At the edge's own wavevector, the next band lies 0.17 eV lower. Among the states within 0.1 eV of the edge, that vertical distance falls to zero."]}, "run_times": {"this_property": ["r²SCAN+rVV10 single point with band energies, 6 runs (62 atoms, 25 k-points): from 10 s (bands at 5 k-points) to 1.7 min (bands at 320 k-points) on 16 vCPUs (AMD EPYC), summing to 4.8 min.", "BoltzTraP2, band interpolation and Boltzmann transport (62 atoms, 13 bands, 434 irreducible k-points): 19 s on 4 vCPUs (AMD EPYC).", "Together these used 77 vCPU-minutes."]}}